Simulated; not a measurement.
{"formula": "La6Ge3S14", "space_group": "P3", "property": "band gap under pressure", "method": {"name": "r²SCAN, from cells of slightly less and more volume with the shape and atoms relaxed, at 0 K", "program": "dft", "known_error": "In our tests of r²SCAN on nine mostly stiff crystals without moments, the gap's dE/d ln V was on average 1.0 eV from the measured one and its dE/dP 7 meV per GPa, though a soft crystal's error per GPa can be many times that."}, "notes": ["The remaining notes are on the crystal's structure and ground state.", "The gap in r²SCAN is typically 20 to 30% too narrow, by our tests."], "structure": {"cell": {"a": 10.438, "c": 5.851}, "sites": [["La", "3d", 0.0226, 0.4564, 0], ["La", "3d", 0.3071, 0.2085, 0.5097], ["Ge", "1a", 0, 0, 0.0945], ["Ge", "1b", "1/3", "2/3", 0.5842], ["Ge", "1c", "2/3", "1/3", 0.2505], ["S", "1a", 0, 0, 0.7214], ["S", "1b", "1/3", "2/3", 0.212], ["S", "3d", 0.0772, 0.2235, 0.2429], ["S", "3d", 0.1879, 0.7442, 0.7357], ["S", "3d", 0.4109, 0.2463, 0.996], ["S", "3d", 0.5046, 0.0837, 0.4834]], "relaxed_in": "r²SCAN", "starting_structure": "a calculated one from the Alexandria database"}, "values": {"gap_slope_with_pressure_meV_per_GPa": -32.5, "gap_slope_with_log_volume_eV": 2.08, "least_direct_gap_slope_with_log_volume_eV": 1.15, "hydrostatic_bulk_modulus_GPa": 64.0}, "ground_state": {"method": "r²SCAN", "program": "dft", "energy_above_hull_meV_per_atom": 4, "band_gap_eV": 1.5, "magnetic_order": "none"}, "notes_on_the_results": {"notes": ["With 2% less and more volume (steps of 0.02 in ln V), and the shape and atoms relaxed, the pressure changes by +1.34 and −1.22 GPa, which is a bulk modulus of 64.0 GPa. Each 1% of volume changes a by 0.35% and c by 0.30%.", "The r²SCAN gap changes by −43 meV when squeezed and by +40 meV when stretched, so dE/d ln V is 2.08 eV and dE/dP is −32.5 meV per GPa.", "The least direct gap changes by −24 meV when squeezed and by +22 meV when stretched, so its dE/d ln V is 1.15 eV and its dE/dP is −17.9 meV per GPa."]}, "run_times": {"this_property": ["r²SCAN relaxation in a fixed cell, 7 runs (23 atoms, 112 k-points): from 53 s (4 steps) to 1.9 min (7 steps) on 16 vCPUs (AMD EPYC), summing to 8.4 min.", "r²SCAN single point with band energies, 3 runs (23 atoms, 24 k-points, bands at 31 k-points): 22 to 23 s each on 16 vCPUs (AMD EPYC), summing to 67 s.", "Together these used 2.5 vCPU-hours."]}}